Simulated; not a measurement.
{"fragment": "Ir", "formula": "Ir", "covered_by": "I*, 3 in the cell, or 2.9 a nm²", "face": "Ir(111)", "about": "Part of a network of reactions for the thermal atomic layer deposition of Ir on itself. The slab was cut from the crystal at rev-vdW-DF2's lattice (a = 3.859 Å), and is 11.1 Å thick, with its lowest 67% of atoms held. In rev-vdW-DF2's tests of this slab with Cl, CO and an adatom, a finer k-mesh than the energies' moved an energy of adsorption by up to 0.02 eV (1.0%), a wider cell (where the site was the same) by 0.05 eV (2.3%), and more held layers by 0.06 eV (2.9%), where the percentages are of those energies' mean size.", "method": "Plane-wave PAW DFT in our DFT code. rev-vdW-DF2 made the structures and vibrations, from starts that learned potentials proposed, and r²SCAN+rVV10, optB88-vdW and RPBE are single points on those structures. optB88-vdW is close kin to rev-vdW-DF2, so their agreement shows little. RPBE has no dispersion, so it binds large fragments too weakly, to the slab and to each other. A star marks what is adsorbed. Energies are electronic, with no zero-point energy unless they say so. PET-MAD ran with D3 dispersion. The slab is Ir96, with its lowest 64 atoms held, in a cell of 1.03 nm² by 27.5 Å, with a dipole correction. Its k-mesh is 2×2 shifted for structures and 3×3 shifted for energies, which are extrapolated from a Gaussian smearing of 0.2 eV. Each energy had a search for lower electronic states. rev-vdW-DF2's also tested for a magnet, and the other methods have spin only where it found one. In a bond or a structure the slab's atoms are marked (s) and the layer's (l), and z is from the slab's highest atom under the layer alone. Atoms count as bonded within 1.22 times the sum of their covalent radii plus 0.1 Å, and hollows of different stacking aren't told apart. Wavenumbers are with the slab held still, so by the reduced mass the stretch of a bond to one of its atoms is too low, by up to about half where that atom is much the lighter. The layer is held still too, so the stretch of a heavy atom's bond to one of its light atoms can be several times too low. The layer's copies are spectators, and whatever the equation names is added to them. Every structure has that same count, which stay whole on the slab but are arranged anew, and its energy is taken against the layer alone, as its own search arranged it, which needn't be the lowest way. What is added can squeeze the spectators into the rest of a small cell, which can cost more than on a wide face at this coverage. Only a metal atom that is added, bare or in a complex, may bond to spectators, and not if one of its ligands is their like. Any other bond to one counts as another species, and so as another step. Whether such a layer would form, or last at a process's temperature, isn't tested here.", "the_layer_alone_in_rev-vdW-DF2": {"copies_by_their_bonds": {"I to 3 Ir": 3}}, "known_errors": ["Against 9 binding energies of H, O and small molecules on Ru, Rh and Ir, derived from measurements, the mean absolute error was 0.33 eV (29% of the mean size) in rev-vdW-DF2, 0.49 (43%) in r²SCAN+rVV10, 0.33 (29%) in optB88-vdW and 0.29 (25%) in RPBE. In rev-vdW-DF2, all of them were too strong. RPBE's error is mostly that of NH₃ and two alkanes, which it binds too weakly or not at all. In rev-vdW-DF2, 7 differences between them of over 0.2 eV (0.61 on average) were 25% off, and 100% had the right sign. So rev-vdW-DF2 missed our pass mark (0.2 eV and 25%, with differences under 50% off and 85% right in sign). Trends between faces are barely tested. No measured case had a halogen, a precursor or a large ligand, or was on Mo or a compound.", "That check is of clean faces. Among spectators only two values were checked, water's binding among O on Ru and CO's barrier to burning among O on Rh (with 0.44 of a layer, against the measured 0.5), and the mean absolute error was 0.18 eV (20% of the mean size) in rev-vdW-DF2, 0.33 (37%) in r²SCAN+rVV10, 0.18 (21%) in optB88-vdW and 0.27 (30%) in RPBE. These are too few for a pass.", "A lower arrangement may exist. A fragment that is no step's reactant has seldom had such a start.", "Of 161 random states and tops on covered faces, a search twice as long from another seed found one lower by over 0.1 eV for 29 (18%), by 1.12 eV at most, and only a higher one for 25. It found one for 1 of the 2 that had none.", "In 14 random cases with no spin in the narrower cells, VASP's r²SCAN+rVV10 gave the saddles' heights over their two ends within 0.008 eV of this program's on average (1.0% of their mean size), and 0.04 eV at worst."], "search": "The learned potential PET-MAD relaxed 72 starts, and then 32 changes to the lowest. Another learned potential relaxed the lowest again. DFT relaxed 4 of the proposed structures.", "reaction": "Ir(solid) → Ir*", "its_energy_eV": {"covered": {"rev-vdW-DF2": 1.59, "r²SCAN+rVV10": 1.77, "optB88-vdW": 1.4, "RPBE": 1.35, "range": "0.42 eV, 27% of their mean size (0.37 eV without RPBE)", "signs": "agree"}, "clean": {"rev-vdW-DF2": 1.83, "r²SCAN+rVV10": 1.93, "optB88-vdW": 1.73, "RPBE": 1.72}}, "rise_from_the_clean_face_eV": {"rev-vdW-DF2": -0.24, "r²SCAN+rVV10": -0.16, "optB88-vdW": -0.34, "RPBE": -0.37, "range": "0.21 eV, 76% of their mean size (0.18 eV without RPBE)", "signs": "agree"}, "in_rev-vdW-DF2": {"bonded": "Ir to 3 Ir; Ir to a spectator's I (×2)", "bonded_on_the_clean_face": "Ir to 3 Ir", "bonds_to_the_slab_Å": {"Ir1–Ir(s)": [2.51, 2.67, 2.67]}, "bader_charge_e": -0.08, "work_function_eV": {"the_layer_alone": 4.5, "with_it": 4.75}, "wavenumbers_cm-1": "89 132 137", "to_the_nearest_spectators_Å": ["Ir1–I(l) 2.58", "Ir1–I(l) 2.58", "Ir1–I(l) 4.55"], "structure_Å": "Ir1 0.00 0.00 2.07; Ir(s) -1.20 0.69 -0.03; Ir(s) 0.23 -1.68 0.00; Ir(s) 1.57 0.65 0.00; I(l) -1.85 -1.70 2.67; I(l) 0.56 2.45 2.66; I(l) -3.94 2.28 2.19"}, "run_times": ["a search for a fragment's layers with the learned potential PET-MAD (106 atoms): 1,643 s on 16 vCPUs (AMD EPYC).", "anneals by molecular dynamics, and relaxations with a learned potential, and not DFT (99 atoms): 94 s on one shared H100.", "relaxations with a learned potential, and not DFT, 2 runs (99 to 100 atoms): 1 s each on one shared H100.", "rev-vdW-DF2 relaxation of a slab in our DFT code, 8 runs (99 to 100 atoms): 97 to 810 s each on 16 vCPUs (AMD EPYC, Intel Xeon).", "rev-vdW-DF2 single point on a slab in our DFT code, with a search for lower electronic states, 3 runs (99 to 100 atoms): 75 to 484 s each on 16 vCPUs (AMD EPYC, Intel Xeon).", "a search for a fragment's poses with the learned potential PET-MAD (97 atoms): 60 s on 16 vCPUs (AMD EPYC).", "a search for a fragment's poses among spectators with the learned potential PET-MAD (100 atoms): 213 s on 16 vCPUs (AMD EPYC).", "r²SCAN+rVV10 single point on a slab in our DFT code, with a search for lower electronic states, 2 runs (99 to 100 atoms): 286 to 605 s each on 16 vCPUs (AMD EPYC, Intel Xeon).", "optB88-vdW single point on a slab in our DFT code, with a search for lower electronic states, 2 runs (99 to 100 atoms): 87 to 90 s each on 16 vCPUs (AMD EPYC).", "RPBE single point on a slab in our DFT code, with a search for lower electronic states, 2 runs (99 to 100 atoms): 61 to 81 s each on 16 vCPUs (AMD EPYC).", "rev-vdW-DF2 force constants of an adsorbate by finite differences in our DFT code (100 atoms): 253 s on 16 vCPUs (AMD EPYC)."]}